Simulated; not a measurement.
{"formula": "SrCr3O(PO4)3", "space_group": "P2_1/m", "property": "relaxed structure and formation energy", "method": {"name": "r²SCAN+U (U = 1 eV on Cr)", "program": "dft", "known_error": "On oxides and halides with a U in our tests, it missed measured formation enthalpies by 0.03 eV per atom and volumes by 1% on average. Its competing phases and elements may have used any of our builds. Put on one zero, their energies agreed within 0.13 meV per atom in nine of ten, but about one magnetic run in fifty ended in another state."}, "notes": ["A learned potential took the relaxation's first steps, and DFT finished it. No distortion of lower symmetry was looked for, except any that an order of spins or orbitals brings, so the crystal may be unstable against one.", "The hull is built from a list of measured and predicted phases of these elements, in the same method. Most of those were relaxed by a learned potential and then loosely by DFT, which in a few left the potential's cell as it was.", "The energies of the metals with a U, and of O₂, F₂ and Cl₂, each have a shift that is fitted to measured formation enthalpies.", "A label such as Cr1 counts that element's sites, in the structure's order.", "The formation energy is relative to fcc Sr (ferromagnetic in r²SCAN, unlike the real metal; the moments lower that metal by about 8 meV per Sr atom), Cr's fitted energy, black P (measured enthalpies usually start from red P or else from white P, which lies higher) and O₂'s fitted energy.", "Our list of phases has no other structure of this formula, so none was compared.", "In our tests on oxides, the gap in r²SCAN with a U missed measured ones by 0.5 eV on average, and was about as often too wide as too narrow.", "r²SCAN+U can choose the wrong magnetic order, or give one to a crystal that really has none."], "caution": "Some of these results are doubtful; see the notes after them.", "values": {"formation_energy_eV_per_atom": -2.623, "energy_above_hull_meV_per_atom": 15, "band_gap_eV": 1.33, "gap_is_direct": true, "least_direct_gap_eV": 1.33, "density_g_per_cm3": 3.77, "volume_Å3_per_atom": 11.98, "magnetic_order": "ferrimagnetic", "kind_of_order_is_decided_in_this_method": false, "net_moment_μB_per_formula_unit": 3.0, "dimensions_of_bonding": 3, "is_polar": false, "nearest_neighbours_Å": {"P–O": 1.51, "Cr–O": 1.88, "Sr–O": 2.48}, "neighbours": {"Sr": "10 O (7 at 2.48 to 2.59 and 3 at 3.20 to 3.22 Å) [3 more O at 3.70 to 3.75 Å]", "Cr1 and Cr2": "6 O at 1.88 to 2.14 Å [CrO₆ octahedron, uneven bonds, angles 68 to 109°]", "Cr3": "5 O at 1.88 to 1.98 Å [CrO₅ square pyramid]", "P1, P2 and P3": "4 O at 1.51 to 1.58 Å", "O1, O3 and O6": "1 P at 1.51 to 1.53 Å and 1 Cr at 1.88 to 1.95 Å (P–O–Cr 136 to 156°)", "O2": "3 Cr (1 at 1.88 and 2 at 1.99 Å)", "O4, O8, O9 and O10": "1 P at 1.52 to 1.55 Å, 1 Cr at 1.96 to 2.07 Å (P–O–Cr 98 to 140°) and 1 Sr at 2.48 to 2.59 Å", "O5": "1 P at 1.57 Å and 2 Cr at 1.98 and 2.14 Å", "O7": "1 P at 1.58 Å, 2 Cr at 2.06 Å and 1 Sr at 3.20 Å"}, "shortest_distances_of_other_pairs_Å": {"Cr–Cr": 3.16, "Sr–P": 3.23, "Sr–Cr": 3.82}, "lowest_mixture_of_other_formulas": [{"formula": "SrCr2(P2O7)2", "space_group": "P-1", "share_of_atoms": 0.7, "formation_energy_eV_per_atom": -2.654, "structure_is_by_analogy": true}, {"formula": "Cr2O3", "space_group": "R-3c", "share_of_atoms": 0.208, "formation_energy_eV_per_atom": -2.375, "structure_is_from": "the Materials Project"}, {"formula": "Sr2P2O7", "space_group": "Pnma", "share_of_atoms": 0.092, "formation_energy_eV_per_atom": -3.117, "structure_is_from": "the Materials Project"}], "energy_above_that_mixture_meV_per_atom": 15}, "structure": {"cell": {"a": 7.435, "b": 6.323, "c": 10.377, "beta": 100.77}, "sites": [["Sr", "2e", 0.321, 0.25, 0.795], ["Cr", "2a", 0, 0, 0], ["Cr", "2e", 0.3584, 0.25, 0.1977], ["Cr", "2e", 0.7736, 0.25, 0.4425], ["P", "2e", 0.207, 0.25, 0.4759], ["P", "2e", 0.6868, 0.25, 0.1125], ["P", "2e", 0.7456, 0.25, 0.7648], ["O", "2e", 0.0091, 0.25, 0.4], ["O", "2e", 0.1211, 0.25, 0.0957], ["O", "2e", 0.3396, 0.25, 0.3815], ["O", "2e", 0.4885, 0.25, 0.038], ["O", "2e", 0.6503, 0.25, 0.2566], ["O", "2e", 0.8061, 0.25, 0.633], ["O", "2e", 0.9244, 0.25, 0.8735], ["O", "4f", 0.2085, 0.5507, 0.9105], ["O", "4f", 0.2454, 0.0589, 0.5706], ["O", "4f", 0.3724, 0.5609, 0.2114]], "relaxed_in": "r²SCAN+U (U = 1 eV on Cr)", "before_relaxation": {"source": "a guess, made by putting other elements into a known structure and scaling its cell", "space_group": "P2_1/m", "cell": {"a": 7.607, "b": 6.388, "c": 10.372, "beta": 100.25}, "sites": [["Sr", "2e", 0.3422, 0.25, 0.8046], ["Cr", "2a", 0, 0, 0], ["Cr", "2e", 0.3587, 0.25, 0.2003], ["Cr", "2e", 0.7753, 0.25, 0.4395], ["P", "2e", 0.2097, 0.25, 0.4857], ["P", "2e", 0.6865, 0.25, 0.1131], ["P", "2e", 0.7402, 0.25, 0.764], ["O", "2e", 0.0165, 0.25, 0.4075], ["O", "2e", 0.1228, 0.25, 0.0947], ["O", "2e", 0.3401, 0.25, 0.3883], ["O", "2e", 0.4921, 0.25, 0.0348], ["O", "2e", 0.6438, 0.25, 0.2566], ["O", "2e", 0.797, 0.25, 0.6305], ["O", "2e", 0.9161, 0.25, 0.8731], ["O", "4f", 0.2095, 0.5471, 0.9052], ["O", "4f", 0.2481, 0.0607, 0.583], ["O", "4f", 0.3785, 0.5621, 0.2114]]}}, "notes_on_the_results": {"notes": ["Through its 10 O, Sr shares edges with 6 Cr and 4 P, and corners with 2 Sr, 1 Cr and 2 P. Through its 6 O, Cr1 shares edges with 2 Sr and 2 Cr, and corners with 2 Cr (Cr–O–Cr 125°) and 4 P. Through its 6 O, Cr2 shares edges with 2 Sr and 1 P, and corners with 1 Sr, 3 Cr (Cr–O–Cr 123 to 125°) and 3 P. Through its 5 O, Cr3 shares edges with 2 Sr, and corners with 1 Cr (Cr–O–Cr 123°) and 5 P. Through its 4 O, P1 shares an edge with 1 Sr, and corners with 4 Cr. Through its 4 O, P2 shares edges with 2 Sr and 1 Cr, and corners with 1 Sr and 3 Cr. Through its 4 O, P3 shares an edge with 1 Sr, and corners with 1 Sr and 5 Cr.", "The magnetic order is undecided, since the lowest states are too close to rank with confidence.", "The gap depends on the order: in r²SCAN+U and on the same k-points, another state, with opposed spins and no net moment, has a gap that is 0.52 eV wider.", "Occupations of the d shells' natural orbitals, out of 1 for each spin, with U = 1 eV on Cr: Cr1, majority 0.98 × 3, 0.33, 0.25 and minority 0.25, 0.20, 0.11, 0.07, 0.06; Cr2, majority 0.98 × 2, 0.97, 0.30, 0.26 and minority 0.23, 0.21, 0.11, 0.09, 0.08; Cr3, majority 0.98 × 2, 0.97, 0.28, 0.25 and minority 0.23, 0.18, 0.10, 0.09, 0.08.", "The band gap is direct, at the zone-boundary point k = (0, 0, 0.5). Both edges of the gap belong to the majority spin. The valence bands are as high at Γ, to within 0.01 eV. Here k is in the reciprocal axes of the conventional cell."]}, "run_times": {"relaxation_and_ground_state": ["The learned potential PET-OMat, first guess at the structure, which DFT may not use (40 atoms): 14 s on 4 vCPUs (AMD EPYC).", "r²SCAN+U single point, 47 runs (spin-polarised): from 9 s (40 atoms, 24 k-points, light settings) to 72 s (40 atoms, 96 k-points) on 16 vCPUs (AMD EPYC), summing to 16 min.", "r²SCAN+U single point (40 atoms, 18 k-points, light settings): 28 s on 4 vCPUs (AMD EPYC).", "r²SCAN+U relaxation (40 atoms, 48 k-points, spin-polarised, 7 steps): 51 s on 16 vCPUs (AMD EPYC).", "r²SCAN+U single point with band energies, 3 runs (40 atoms, 96 k-points, spin-polarised): from 76 s (bands at 10 k-points) to 96 s (bands at 65 k-points) on 16 vCPUs (AMD EPYC), summing to 4.4 min.", "Together these used 5.8 vCPU-hours."]}}